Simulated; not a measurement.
{"formula": "KAgPuBr5", "space_group": "C2/c", "property": "electric field gradients and quadrupole couplings", "method": {"name": "r²SCAN+U (U = 1 eV on Pu)", "program": "dft", "known_error": "In our tests on 74 crystals, none a known magnet or with a U, 83 quadrupole couplings lay typically 10% from the measured ones, but small ones can be far off, and in four salts with nearly degenerate d orbitals Fe's Mössbauer splittings were mostly 1.6 to 3 times too large."}, "notes": ["The gradients are for atoms at rest. Vzz is the tensor's principal value of largest size. A coupling is the size of eQVzz/h, for the isotope's tabulated quadrupole moment Q (Stone, IAEA, INDC(NDS)-0833, 2021). A site's number counts its element's sites in the structure's order.", "Spin–orbit coupling is left out, which can move the gradients at and beside Pu. In our tests it moved some heavy elements' by next to nothing, and Bi's in Bi₂Se₃ by over half.", "The gradients are those of the magnetic state, whose order, uneven filling of the orbitals or slight distortion can give a site a gradient or an asymmetry that the structure's symmetry forbids. Where it makes a site's atoms differ, the largest is given. An NQR line leaves out the hyperfine field of that order, which would split it.", "The remaining notes are on the crystal's structure and ground state.", "With spin–orbit coupling a gap in r²SCAN+U is usually too narrow, so it needn't be nearer the real one than the gap without.", "r²SCAN+U can choose the wrong magnetic order, or give one to a crystal that really has none."], "caution": "Some of these results are doubtful; see the notes after them.", "values": {"sites": {"K": {"Vzz_1e21_V_per_m2": 1.71, "asymmetry": 0.67, "isotope": "39K", "quadrupole_coupling_size_MHz": 2.49, "highest_NQR_line_MHz": 1.34}, "Ag": {"Vzz_1e21_V_per_m2": -2.44, "asymmetry": 0.88}, "Pu": {"Vzz_1e21_V_per_m2": null}, "Br1": {"Vzz_1e21_V_per_m2": 10.4, "asymmetry": 0.75, "Vzz_axis": "along c", "isotope": "79Br", "quadrupole_coupling_size_MHz": 77.4, "highest_NQR_line_MHz": 42.2}, "Br2": {"Vzz_1e21_V_per_m2": 12.3, "asymmetry": 0.48, "Vzz_axis": "at 23° to its shortest bond (to Ag)", "isotope": "79Br", "quadrupole_coupling_size_MHz": 92.0, "highest_NQR_line_MHz": 47.7}, "Br3": {"Vzz_1e21_V_per_m2": 13.0, "asymmetry": 0.41, "Vzz_axis": "at 21° to its shortest bond (to Ag)", "isotope": "79Br", "quadrupole_coupling_size_MHz": 97.4, "highest_NQR_line_MHz": 50.0}}}, "structure": {"cell": {"a": 9.298, "b": 12.724, "c": 10.664, "beta": 112.11}, "sites": [["K", "4e", 0, 0.3618, 0.25], ["Ag", "4e", 0, 0.6872, 0.25], ["Pu", "4a", 0, 0, 0], ["Br", "4e", 0, 0.0939, 0.25], ["Br", "8f", 0.1313, 0.1992, 0.6115], ["Br", "8f", 0.1867, 0.4367, 0.9536]], "relaxed_in": "r²SCAN+U (U = 1 eV on Pu)", "starting_structure": "a calculated one from the Alexandria database"}, "ground_state": {"method": "r²SCAN+U", "program": "dft", "energy_above_hull_meV_per_atom": 40, "magnetic_order": "ferromagnetic", "kind_of_order_is_decided_in_this_method": false}, "notes_on_the_results": {"notes": ["In 10²¹ V/m², Vzz comes out as +16.9 (asymmetry 0.36) at Pu. That isn't given as a value, since the f shell may be partly filled, and this calculation can't be relied on for which of its orbitals are filled.", "By Löwdin's projections, Br1's p orbital along the axis of Vzz holds 1.72 electrons, and the two across it 1.83 each on average; Br2's p orbital along the axis of Vzz holds 1.76 electrons, and the two across it 1.86 each on average; Br3's p orbital along the axis of Vzz holds 1.75 electrons, and the two across it 1.87 each on average. These counts move charge from anions to cations, so they compare only between sites with like neighbours, and to about 0.03 electron. In our tests an imbalance of under 0.2 electron followed the gradient poorly.", "Where the asymmetry is near 1, Vzz's sign and axis say little.", "The remaining notes are on the crystal's structure and ground state.", "The ground state's moments on plutonium are the spins alone, without the orbital moments that spin–orbit coupling brings. The real moments on plutonium, and their order, may be quite different, or they may vanish.", "The magnetic order is undecided, since the lowest states are too close to rank with confidence.", "The electrons with a U may settle in several states, and this is the lowest that a search found in this cell."]}, "run_times": {"this_property": ["r²SCAN+U single point with electric field gradients (16 atoms, 96 k-points, spin-polarised): 33 s on 16 vCPUs (AMD EPYC).", "r²SCAN+U single point (16 atoms, 96 k-points, spin-polarised): 1.8 min on 16 vCPUs (Intel Xeon).", "Together these used 37 vCPU-minutes."]}}